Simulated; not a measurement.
{"formula": "Y6CrGe2S14", "space_group": "P1", "property": "Bader charges", "method": {"name": "r²SCAN, with Bader's analysis of the density", "program": "our DFT code", "known_error": "In our tests on over 100 crystals, our DFT code's and VASP's mean charges of an element differed by 0.01 e in the median, and by about 0.3 e at most, in perchlorates, where our DFT code's match a calculation with all the electrons."}, "notes": ["Sites are numbered by element in the order of the structure's list, and are given only where an element's atoms differ by 0.05 e or more.", "A Bader charge is not an oxidation state: in a salt it's usually smaller, and in an alloy it also counts how the atoms share the space.", "Our own script averages the atoms' charges, and gives any maximum of the density on a bond between two like atoms of a non-metal or metalloid to those atoms.", "The remaining notes are on the crystal's structure and ground state.", "r²SCAN can choose the wrong magnetic order, or give one to a crystal that really has none."], "caution": "The crystal's structure or ground state is in some doubt; see the notes after the results.", "values": {"mean_charges_e": {"Y": 2.05, "Cr": 1.2, "Ge": 1.44, "S": -1.17}, "charges_of_unlike_sites_e": {"S1": -1.31, "S2": -1.29, "S3": -1.29, "S4": -1.06, "S5": -1.06, "S6": -1.06, "S7": -1.08, "S8": -1.3, "S9": -1.31, "S10": -1.32, "S11": -1.06, "S12": -1.06, "S13": -1.07, "S14": -1.08}, "mean_basin_volumes_Å3": {"Y": 14.6, "Cr": 10.8, "Ge": 11.8, "S": 26.0}}, "structure": {"cell": {"a": 5.9, "b": 9.682, "c": 9.78, "alpha": 60.57, "beta": 89.5, "gamma": 89.98}, "sites": [["Y", "1a", 0, 0, 0], ["Y", "1a", 0.0004, 0.9202, 0.5783], ["Y", "1a", 0.0026, 0.4939, 0.0763], ["Y", "1a", 0.5039, 0.362, 0.8505], ["Y", "1a", 0.5087, 0.2763, 0.4364], ["Y", "1a", 0.5094, 0.779, 0.3577], ["Cr", "1a", 0.3128, 0.1412, 0.2108], ["Ge", "1a", 0.4225, 0.8067, 0.8828], ["Ge", "1a", 0.9317, 0.47, 0.5489], ["S", "1a", 0.0657, 0.2926, 0.9568], ["S", "1a", 0.0815, 0.2363, 0.3593], ["S", "1a", 0.0822, 0.8984, 0.3154], ["S", "1a", 0.2633, 0.7144, 0.1184], ["S", "1a", 0.2648, 0.0436, 0.7412], ["S", "1a", 0.265, 0.6601, 0.7917], ["S", "1a", 0.3034, 0.4736, 0.5462], ["S", "1a", 0.5479, 0.3837, 0.118], ["S", "1a", 0.5502, 0.0424, 0.0682], ["S", "1a", 0.5648, 0.983, 0.476], ["S", "1a", 0.7718, 0.233, 0.6918], ["S", "1a", 0.7723, 0.6196, 0.6365], ["S", "1a", 0.7761, 0.5615, 0.3134], ["S", "1a", 0.795, 0.8029, 0.8873]], "relaxed_in": "r²SCAN", "starting_structure": "a calculated one from the Alexandria database"}, "ground_state": {"method": "r²SCAN", "program": "our DFT code", "energy_above_hull_meV_per_atom": 16, "magnetic_order": "antiferromagnetic"}, "notes_on_the_results": {"notes": ["The remaining notes are on the crystal's structure and ground state.", "The crystal's relaxation began in space group P3 with 23 atoms in the primitive cell, and didn't keep that symmetry.", "Without a U, the gap in r²SCAN of a compound with moments on an open d shell can be several times too narrow."]}, "run_times": {"this_property": ["Our DFT code, r²SCAN single point with Bader charges (46 atoms, 48 k-points, spin-polarised): 2.3 min on 16 vCPUs (AMD EPYC)."]}}